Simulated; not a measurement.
{"material": "amorphous SiO₂/largely crystalline HfO₂ with an oxide layer of 50% La and 50% W, at 10.9×10¹⁴ cations/cm²", "family": "thinner and thicker dipole layers between amorphous silica and largely crystalline hafnia", "design": {"dopant": "W", "codopant": "La", "share": 50, "cations": 12}, "added_cations_1e14_per_cm2": {"La": 5.44, "W": 5.44}, "method": "Learned potentials made this structure. NEP89 quenched the two films, and PET-MAD relaxed them, and then, with every mass set to 25 u, melted the middle of the stack at 5000 K, held it at 3200 K for 4.5 ps, cooled it to 1400 K in 9 ps and then to 100 K, and relaxed it. r²SCAN at 500 eV (PAW, Γ point, dipole correction) then relaxed it for up to 12 steps, towards 0.12 eV/Å. Atoms tagged 0 stayed where the potentials put them, and those tagged 2 moved as one body. The undoped stacks' and crystalline oxides' values were calculated beforehand in the DFT code, with the same PAW files. A threshold shift is the vacuum step of a blank, which is the same stack with a layer of HfO₂, less this stack's. The blank's layer has as many cations as this one. What HSE06 adds to the blank is taken from a blank with eight. No cell was tested for whether bonds still join the silica to the hafnia.", "check_against_measurements": "At this dose the method failed its check. With La, Al and Y, mean shifts from the blank were 0.37 V off, where predicting no shift gives 0.29, though the three came out in the measured order. From the stack with no layer, which wasn't the check's zero, they were 0.20 V off. The measured values were interpolated or scaled from other doses, and the other elements and quantities are unchecked at this one. Measured with La alone, in other stacks: −55 mV for each 10¹⁴/cm² (Suarez-Segovia et al., IEEE Electron Device Letters), and −0.35 V from a cap of unknown dose (Sato et al., VLSI Symposium 2008). No measured shift was compared for W.", "limits": "There is no silicon channel, gate metal or fixed charge, and the layer was put at the interface by hand. The potentials have no explicit long-range electrostatics. PET-MAD's energies favour large dipoles more than r²SCAN's do, so it probably exaggerates differences between layers. The slab's free faces can set its gap. The melt's height is fixed by an assumed volume for each oxide, which the added thickness mostly repeats.", "note": "This is one small glass. Its step scatters from glass to glass by 0.6 to 1.2 V, depending on the layer, so only the mean of many is a prediction. A state's shares are as the DFT code divides it among the atoms, and another division would give other shares.", "zero_of_the_shifts": "The blank only adds HfO₂ to HfO₂, which should shift nothing, yet its vacuum step lies 0.41 ± 0.05 V from that of the stack with no layer, for an unknown cause. So the zero of these shifts is unsure by about that much, and those from the blank were mostly more negative than the measured ones.", "threshold_shift_of_all_cells_V": {"mean": -0.725, "standard_error": 0.071, "cells": 125, "mean_from_the_stack_with_no_layer": -0.318}, "r2SCAN": {"vacuum_step_hafnia_less_silica_eV": -1.509, "slab_gap_eV": 3.256, "highest_filled_state_shares": {"Si": 0.0, "O": 0.95, "Hf": 0.04, "W": 0.0, "La": 0.01}, "lowest_empty_state_shares": {"Si": 0.0, "O": 0.39, "Hf": 0.01, "W": 0.56, "La": 0.04}, "threshold_shift_V": 0.195, "largest_force_left_eV_per_angstrom": 0.096, "dopants": {"La": {"effective_coordination_number": 5.96, "oxygen_bond_angstrom": 2.473, "share_of_its_oxygens_on_Si": 0.31, "share_of_its_oxygens_on_Hf": 0.31}, "W": {"effective_coordination_number": 4.54, "oxygen_bond_angstrom": 1.841, "share_of_its_oxygens_on_Si": 0.12, "share_of_its_oxygens_on_Hf": 0.23}}, "Si_O_Si_bridges": 43, "oxygens_on_one_Si": 10, "O_O_bonds": 0}, "structure_from_the_learned_potentials": {"cell_angstrom": [10.5, 10.5, 32.0], "elements": "Si Si Si Si O Si O O O O O O O O Si O Si O O O O Si Si O Si O Si Si O Si O Si O O Si O O Si Si O Si O O O Si O Si O O O O O O O O Si O O O Si O O O O O O Si O O O Si O O O O Hf Hf Hf O O Hf O Hf O Hf O O Hf O O Hf Hf O O Hf Hf O O Hf Hf O O O O Hf O O Hf O Hf O O Hf O O O O O O O Hf O O O O Hf Hf O O O O O Hf Hf O O O O O O O O Hf Hf W O O La La O W O La O O W O W O O O O O O La W O O La O O O O O O O O O O La O W O", "tags": "101101010100101010011001100100000010100100011100110111110010110101011110122222222111122111122121111111221112212121212212111211212211122212122222111111111111111111111111111111111111111", "positions_angstrom": [[6.344, 8.567, 13.274], [0.029, 0.477, 6.293], [5.227, 3.253, 12.075], [1.87, 0.447, 9.958], [0.359, 4.674, 5.653], [7.987, 2.784, 11.419], [9.82, 3.483, 7.675], [6.814, 3.632, 12.216], [0.684, 6.24, 7.863], [6.802, 9.19, 11.832], [0.181, 1.954, 5.641], [3.672, 9.9, 7.945], [0.168, 7.191, 10.264], [10.15, 7.222, 5.664], [4.47, 4.016, 9.51], [7.643, 7.976, 5.742], [10.375, 5.959, 9.235], [6.54, 6.491, 7.54], [8.519, 3.264, 5.373], [5.823, 10.364, 9.726], [2.255, 6.399, 11.79], [5.299, 6.483, 8.552], [2.772, 0.63, 7.343], [4.236, 4.58, 12.394], [7.138, 10.309, 10.702], [7.267, 3.893, 7.595], [9.726, 9.904, 8.813], [2.784, 4.87, 11.642], [4.418, 3.445, 8.044], [9.18, 8.419, 6.169], [9.658, 9.838, 5.493], [4.358, 3.107, 6.474], [4.987, 6.878, 5.462], [2.139, 1.494, 8.571], [0.084, 4.287, 11.738], [1.559, 10.446, 6.501], [4.908, 7.889, 13.556], [0.732, 6.16, 6.233], [6.57, 6.749, 5.952], [4.987, 7.958, 9.275], [3.713, 6.039, 6.124], [9.44, 8.628, 7.788], [3.912, 6.239, 7.728], [5.011, 2.873, 10.517], [4.453, 9.519, 9.338], [1.404, 2.306, 17.353], [8.556, 4.02, 8.55], [9.779, 0.637, 7.737], [4.713, 2.012, 12.954], [10.255, 5.778, 12.405], [2.232, 6.563, 5.731], [7.526, 1.227, 11.452], [5.481, 5.302, 9.628], [0.536, 8.244, 12.8], [8.173, 3.192, 9.873], [0.732, 7.029, 11.792], [7.074, 5.351, 5.302], [8.817, 5.601, 8.873], [9.443, 3.183, 12.095], [9.993, 3.36, 6.064], [0.251, 4.616, 10.145], [1.359, 1.092, 11.322], [3.708, 4.437, 5.776], [0.688, 9.879, 9.498], [3.584, 1.677, 6.385], [1.592, 3.915, 12.252], [7.146, 3.866, 5.97], [3.037, 4.512, 10.084], [3.232, 10.028, 10.326], [8.498, 9.961, 9.869], [10.465, 9.685, 16.749], [5.812, 2.971, 5.74], [2.866, 3.356, 21.95], [0.754, 6.662, 26.645], [7.758, 6.662, 26.638], [4.257, 0.043, 25.168], [6.006, 2.708, 26.268], [7.757, 0.045, 25.169], [6.007, 4.178, 24.876], [9.509, 6.707, 24.683], [9.506, 2.707, 26.275], [0.458, 6.702, 18.922], [7.829, 9.332, 21.229], [7.712, 0.167, 23.013], [9.526, 6.782, 22.534], [6.008, 6.706, 24.683], [9.507, 4.178, 24.884], [4.252, 4.672, 21.202], [7.179, 2.899, 16.988], [3.364, 8.568, 21.89], [9.099, 7.674, 18.752], [7.757, 5.293, 25.165], [7.753, 3.855, 26.696], [7.913, 9.242, 19.107], [0.757, 5.295, 25.171], [1.862, 0.819, 18.571], [5.625, 3.206, 21.506], [0.803, 0.272, 23.077], [2.314, 7.172, 22.632], [2.38, 1.393, 22.413], [7.926, 8.019, 22.902], [4.588, 1.323, 16.022], [2.503, 1.459, 24.686], [2.506, 9.431, 24.884], [9.527, 1.236, 22.52], [8.005, 2.636, 22.278], [7.876, 3.574, 19.295], [0.755, 0.045, 25.171], [6.008, 1.455, 24.685], [6.216, 6.897, 22.602], [2.503, 6.709, 24.687], [9.17, 0.385, 20.796], [4.257, 5.294, 25.167], [6.339, 0.478, 20.689], [4.258, 6.66, 26.641], [2.535, 3.341, 15.157], [9.506, 9.43, 24.879], [4.258, 3.853, 26.694], [4.273, 0.695, 22.85], [6.008, 9.427, 24.879], [6.138, 1.479, 22.418], [9.118, 7.75, 20.752], [7.703, 5.47, 23.005], [0.756, 1.413, 26.646], [0.328, 5.034, 15.107], [7.632, 4.252, 21.14], [2.506, 2.707, 26.271], [0.787, 5.473, 23.104], [7.755, 9.104, 26.696], [0.754, 9.105, 26.696], [2.363, 5.881, 21.002], [4.3, 5.813, 22.921], [0.932, 4.309, 21.465], [2.505, 7.958, 26.272], [4.257, 9.102, 26.695], [0.757, 3.855, 26.698], [6.011, 8.42, 21.353], [7.757, 1.412, 26.645], [0.485, 2.486, 21.971], [4.256, 1.411, 26.64], [2.507, 4.18, 24.882], [9.506, 1.458, 24.689], [6.007, 7.956, 26.268], [9.506, 7.956, 26.269], [7.818, 0.176, 15.253], [6.344, 9.807, 14.361], [9.069, 9.637, 14.326], [0.691, 0.289, 13.364], [9.547, 7.136, 14.568], [2.853, 0.757, 14.208], [7.977, 4.422, 17.331], [5.942, 5.257, 17.32], [4.354, 9.465, 20.148], [7.972, 5.379, 15.745], [3.059, 7.247, 18.636], [0.762, 3.508, 15.94], [6.104, 5.661, 20.962], [4.767, 6.473, 17.982], [8.177, 6.02, 18.42], [5.69, 7.709, 18.741], [0.143, 2.304, 14.839], [0.442, 9.967, 18.3], [3.991, 5.049, 19.146], [9.547, 5.068, 21.213], [7.897, 1.076, 18.634], [3.965, 2.29, 14.709], [3.335, 10.27, 17.932], [9.675, 8.235, 16.798], [3.749, 9.589, 15.675], [9.354, 0.389, 16.56], [1.188, 9.637, 15.692], [1.36, 4.094, 19.509], [4.382, 7.136, 16.312], [7.795, 1.72, 14.532], [5.123, 3.689, 14.828], [9.72, 3.852, 17.14], [7.4, 7.382, 13.725], [0.578, 8.0, 22.607], [1.937, 5.103, 17.143], [5.723, 5.875, 14.696], [6.839, 0.07, 16.79], [1.918, 5.702, 18.788], [2.488, 0.799, 20.471]]}, "structure_after_r2SCAN": {"cell_angstrom": [10.5, 10.5, 32.0], "elements": "Si Si Si Si O Si O O O O O O O O Si O Si O O O O Si Si O Si O Si Si O Si O Si O O Si O O Si Si O Si O O O Si O Si O O O O O O O O Si O O O Si O O O O O O Si O O O Si O O O O Hf Hf Hf O O Hf O Hf O Hf O O Hf O O Hf Hf O O Hf Hf O O Hf Hf O O O O Hf O O Hf O Hf O O Hf O O O O O O O Hf O O O O Hf Hf O O O O O Hf Hf O O O O O O O O Hf Hf W O O La La O W O La O O W O W O O O O O O La W O O La O O O O O O O O O O La O W O", "tags": "101101010100101010011001100100000010100100011100110111110010110101011110122222222111122111122121111111221112212121212212111211212211122212122222111111111111111111111111111111111111111", "positions_angstrom": [[6.543, 8.582, 13.298], [0.029, 0.477, 6.293], [5.329, 3.25, 12.043], [1.874, 0.45, 9.943], [0.359, 4.674, 5.653], [8.052, 2.78, 11.405], [9.82, 3.483, 7.675], [6.902, 3.676, 12.165], [0.684, 6.24, 7.863], [6.882, 9.19, 11.828], [0.181, 1.954, 5.641], [3.672, 9.9, 7.945], [0.203, 7.184, 10.251], [10.15, 7.222, 5.664], [4.516, 3.999, 9.507], [7.643, 7.976, 5.742], [10.382, 5.951, 9.232], [6.54, 6.491, 7.54], [8.519, 3.264, 5.373], [5.819, 10.359, 9.749], [2.336, 6.363, 11.738], [5.299, 6.483, 8.552], [2.772, 0.63, 7.343], [4.289, 4.526, 12.373], [7.153, 10.32, 10.699], [7.267, 3.893, 7.595], [9.726, 9.904, 8.813], [2.844, 4.823, 11.627], [4.418, 3.445, 8.044], [9.18, 8.419, 6.169], [9.658, 9.838, 5.493], [4.358, 3.107, 6.474], [4.987, 6.878, 5.462], [2.139, 1.494, 8.571], [0.143, 4.274, 11.721], [1.559, 10.446, 6.501], [5.116, 7.917, 13.641], [0.732, 6.16, 6.233], [6.57, 6.749, 5.952], [4.984, 7.957, 9.272], [3.713, 6.039, 6.124], [9.44, 8.628, 7.788], [3.912, 6.239, 7.728], [5.109, 2.865, 10.485], [4.452, 9.515, 9.344], [1.776, 2.394, 17.316], [8.556, 4.02, 8.55], [9.779, 0.637, 7.737], [4.902, 1.957, 12.889], [10.347, 5.769, 12.395], [2.232, 6.563, 5.731], [7.559, 1.233, 11.443], [5.496, 5.305, 9.624], [0.686, 8.226, 12.762], [8.222, 3.16, 9.853], [0.822, 7.005, 11.753], [7.074, 5.351, 5.302], [8.817, 5.601, 8.873], [9.504, 3.175, 12.073], [9.993, 3.36, 6.064], [0.274, 4.611, 10.128], [1.385, 1.114, 11.302], [3.708, 4.437, 5.776], [0.684, 9.886, 9.5], [3.584, 1.677, 6.385], [1.642, 3.888, 12.232], [7.146, 3.866, 5.97], [3.071, 4.446, 10.074], [3.223, 10.016, 10.323], [8.493, 9.965, 9.847], [10.772, 9.756, 16.704], [5.812, 2.971, 5.74], [3.249, 3.491, 21.892], [1.155, 6.831, 26.578], [8.158, 6.83, 26.571], [4.658, 0.212, 25.1], [6.407, 2.876, 26.201], [8.158, 0.214, 25.102], [6.408, 4.347, 24.808], [9.91, 6.875, 24.615], [9.907, 2.876, 26.208], [0.82, 6.848, 18.825], [8.235, 9.463, 21.175], [8.113, 0.31, 22.948], [9.926, 6.922, 22.468], [6.409, 6.874, 24.615], [9.908, 4.347, 24.817], [4.638, 4.797, 21.15], [7.494, 2.974, 16.97], [3.81, 8.659, 21.83], [9.421, 7.748, 18.711], [8.158, 5.462, 25.098], [8.154, 4.024, 26.628], [8.291, 9.362, 19.069], [1.158, 5.464, 25.104], [2.226, 0.9, 18.52], [6.016, 3.346, 21.46], [1.202, 0.433, 23.016], [2.716, 7.296, 22.557], [2.781, 1.534, 22.332], [8.323, 8.156, 22.844], [4.896, 1.335, 15.97], [2.904, 1.627, 24.618], [2.906, 9.6, 24.817], [9.929, 1.386, 22.453], [8.399, 2.782, 22.228], [8.246, 3.644, 19.265], [1.156, 0.214, 25.104], [6.409, 1.624, 24.618], [6.598, 7.039, 22.531], [2.904, 6.878, 24.62], [9.582, 0.519, 20.741], [4.658, 5.462, 25.099], [6.737, 0.626, 20.624], [4.659, 6.829, 26.574], [2.865, 3.423, 15.116], [9.907, 9.598, 24.812], [4.658, 4.021, 26.626], [4.673, 0.84, 22.785], [6.408, 9.596, 24.811], [6.54, 1.623, 22.353], [9.506, 7.869, 20.696], [8.086, 5.618, 22.941], [1.157, 1.581, 26.579], [0.65, 5.104, 15.103], [8.011, 4.386, 21.086], [2.907, 2.876, 26.204], [1.182, 5.609, 23.04], [8.156, 9.272, 26.628], [1.154, 9.274, 26.629], [2.746, 6.0, 20.932], [4.693, 5.941, 22.866], [1.308, 4.44, 21.4], [2.906, 8.126, 26.205], [4.658, 9.271, 26.628], [1.158, 4.024, 26.631], [6.427, 8.554, 21.278], [8.158, 1.581, 26.577], [0.88, 2.604, 21.848], [4.657, 1.58, 26.573], [2.908, 4.348, 24.815], [9.907, 1.627, 24.621], [6.408, 8.124, 26.201], [9.906, 8.125, 26.201], [8.09, 0.232, 15.216], [6.597, 9.833, 14.373], [9.308, 9.66, 14.288], [0.917, 0.282, 13.375], [9.806, 7.157, 14.574], [3.113, 0.787, 14.203], [8.332, 4.476, 17.308], [6.306, 5.323, 17.288], [4.776, 9.611, 20.076], [8.325, 5.414, 15.707], [3.464, 7.348, 18.625], [1.098, 3.566, 15.896], [6.484, 5.8, 20.894], [5.149, 6.552, 17.964], [8.545, 6.069, 18.393], [6.109, 7.792, 18.681], [0.465, 2.372, 14.802], [0.764, 10.095, 18.236], [4.355, 5.125, 19.102], [9.928, 5.197, 21.155], [8.316, 1.184, 18.581], [4.246, 2.298, 14.668], [3.665, 10.314, 17.881], [9.958, 8.323, 16.772], [4.046, 9.588, 15.614], [9.682, 0.465, 16.459], [1.472, 9.629, 15.633], [1.692, 4.234, 19.436], [4.723, 7.189, 16.305], [8.076, 1.766, 14.462], [5.46, 3.658, 14.677], [10.058, 3.866, 17.118], [7.62, 7.408, 13.712], [0.984, 8.128, 22.513], [2.339, 5.241, 17.081], [6.037, 5.857, 14.711], [7.18, 0.16, 16.782], [2.275, 5.831, 18.727], [2.906, 0.912, 20.404]]}, "run_times": ["melt and quench of 2 cells with the learned potential PET-MAD, 64 runs (183 atoms): 2,870 to 6,989 s each on 4 vCPUs (AMD EPYC, Intel Xeon).", "r²SCAN relaxation, 127 runs (183 atoms): 169 to 1,057 s each on 16 vCPUs (AMD EPYC, Intel Xeon).", "HSE06 single point, 3 runs (183 atoms): 567 to 1,254 s each on 16 vCPUs (AMD EPYC, Intel Xeon)."]}